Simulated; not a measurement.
{"formula": "Ag2SnSe3", "space_group": "Imm2", "property": "point defect", "of": {"defect": "interstitial Sn"}, "method": {"name": "HSE06 supercell at one k-point, with the atoms held where r²SCAN+rVV10 left them after a search in PBEsol, and corrected for its size", "program": "VASP 6.6.1, with our DFT code for the band gap and the permittivities, and pydefect 0.10.1 for the correction", "known_error": "This sort of defect wasn't checked systematically, but donors' levels deeper than 0.1 eV were 0.3 eV from measured ones on average, and anion vacancies' 0.5 eV; those tests had no host whose gap r²SCAN closes."}, "notes": ["Charges from +4 to 0 were calculated, in a supercell of 48 atoms whose images lie 10.4 Å apart. There, at one mean-value k-point, away from Γ, VASP relaxed 18 defect structures with PBEsol, and then, with r²SCAN+rVV10, the best at each charge that the defect held. A relaxation stops, often at its first step in the second functional, once it is predicted to gain under 4 meV more in the first or 8 meV in the second, and that gain is counted. One that runs out of steps may have up to 50 meV left. The size correction (after Kumagai and Oba) uses a static permittivity of 10.0 to 13.0 by axis, from our DFT code's perturbation theory with r²SCAN. That functional gives this crystal next to no gap, so the permittivity is a rough one, from a coarse k-mesh that avoids the points of high symmetry, and with the response to a field in HSE06.", "The values leave out spin–orbit coupling.", "The remaining notes are on the crystal's structure and ground state.", "r²SCAN+rVV10 puts Cu's and Ag's filled d levels too high, so such a compound's gap is typically 0.6 to 1.1 eV too narrow, and can close."], "caution": "Some of these results are doubtful; see the notes after them.", "structure": {"cell": {"a": 4.216, "b": 12.638, "c": 6.156}, "sites": [["Ag", "4d", 0, 0.3357, 0], ["Sn", "2a", 0, 0, 0.0338], ["Se", "2b", 0, 0.5, 0.2707], ["Se", "4d", 0, 0.1679, 0.2512]], "relaxed_in": "r²SCAN+rVV10", "starting_structure": "a calculated one from the Open Quantum Materials Database"}, "values": {"host_band_gap_eV": 0.11, "stable_charges": [1, 0], "further_charges_may_be_stable": true, "transition_levels": [{"charges": "+1/0", "above_valence_band_eV": 0.05, "below_conduction_band_eV": 0.06, "kind": "shallow donor"}]}, "ground_state": {"method": "r²SCAN+rVV10", "program": "our DFT code", "energy_above_hull_meV_per_atom": 34, "magnetic_order": "none"}, "notes_on_the_results": {"notes": ["VASP then ran HSE06 on two of the defect's structures and on the perfect cell, with the atoms held. Those are the states that were stable in r²SCAN or might become so, and the hybrid hasn't tested any other charge. The valence-band top is the perfect cell's highest level, moved by r²SCAN's step from its k-point to the true top, and the gap of 0.1 eV is HSE06's by our DFT code.", "As the Fermi level rises through the gap, the defect's charge goes from +1 to 0. (+1/0) is shallow: no deeper state of its electron was found, and a hydrogen-like model with a calculated band mass of 0.54 free-electron masses binds it by roughly 0.06 eV. No negative state was found to be stable in the gap.", "Counting from the valence-band top, the study from r²SCAN+rVV10's energies, in the same gap, has (+1/0) shallow, about 0.06 eV from the conduction-band bottom by a hydrogen-like model.", "At a charge of +2, it has 4 Se at 2.84 to 3.02 Å, 3 Ag at 2.89 to 2.93 Å and 1 Sn at 3.42 Å, and one Ag atom has moved 1.5 Å off its site.", "No run was made at a negative charge, since the search stops where PBEsol shows no level of the defect's own for more electrons, so such a state isn't ruled out.", "Only its likeliest places were calculated, so a lower one may have been missed. With so narrow a gap in r²SCAN the bands are far from parabolic, so the band mass is rough, and so is a shallow level's depth. Only the nearest neighbours are listed, so longer bonds may be left out.", "A shallow level's depth isn't the hybrid's own, since the model takes its mass and permittivity from the study in r²SCAN. The level (+1/0) lies so near the valence-band top that the charge +1 may not be stable.", "In r²SCAN+rVV10 the crystal's bands meet or nearly do, so its step to the valence-band top is rough.", "The remaining notes are on the crystal's structure and ground state.", "Another structure of this formula, one built by analogy in space group Cc, lies 16 meV per atom below the crystal."]}, "run_times": {"this_property": ["Our DFT code, r²SCAN single point, 2 runs (6 atoms): 8 s (72 k-points) and 24 s (540 k-points) on 4 vCPUs (AMD EPYC).", "Our DFT code, r²SCAN single point with band energies, 2 runs (6 atoms, 320 k-points): 13 s (bands at 210 k-points) and 27 s (bands at 711 k-points) on 16 vCPUs (AMD EPYC).", "Our DFT code, r²SCAN single point with band energies, 3 runs (6 atoms): from 12 s (135 k-points, bands at 4 k-points) to 23 s (320 k-points, bands at 36 k-points) on 4 vCPUs (AMD EPYC), summing to 56 s.", "Our DFT code, HSE06 single point with band energies, 3 runs (6 atoms, 135 k-points): from 2.1 min (bands at 5 k-points) to 2.4 min (bands at 7 k-points) on 16 vCPUs (AMD EPYC), summing to 6.8 min.", "Our DFT code, HSE06 single point (6 atoms, 135 k-points): 65 s on 16 vCPUs (AMD EPYC).", "Our DFT code, r²SCAN DFPT permittivity and Born charges with their ground state, stopped by an error (6 atoms, 48 k-points): 79 s on 16 vCPUs (AMD EPYC).", "Our DFT code, HSE06 DFPT permittivity and Born charges with their ground state (6 atoms, 48 k-points): 24 min on 16 vCPUs (AMD EPYC).", "Our DFT code, r²SCAN DFPT Γ-point phonons with their ground state (6 atoms, 48 k-points): 8.5 min on 4 vCPUs (AMD EPYC).", "pydefect, finite-size charge corrections, 18 runs: 2 to 3 s each on 4 vCPUs, summing to 43 s.", "Its runs, timed or not, include those on the perfect crystal, and the semilocal search for the defect's structures."]}}